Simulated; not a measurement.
{"formula": "NaLi5F6", "space_group": "C2/m", "property": "refractive index and optical absorption", "method": {"name": "r²SCAN by independent particles, moved to HSE06's gap, without excitons, local fields, phonons or spin–orbit coupling", "program": "dft", "known_error": "In our tests on 54 crystals with direct gaps over 1.2 eV, it missed the refractive index measured below the gap by 3% on average, while Abbe numbers were about a quarter too high, and absorption near the edge was often only half the measured."}, "notes": ["The onsets rest on HSE06's gap, which is too narrow in such halides, and leave out excitons, which lower a real edge and so take back part of that error. In our tests on five, that gap lay from 1.5 eV under the measured edge of absorption to 0.3 above it.", "The remaining notes are on the crystal's structure and ground state.", "The gap of a halide in r²SCAN is typically 25 to 35% too narrow, by our tests."], "structure": {"cell": {"a": 5.04, "b": 8.752, "c": 5.022, "beta": 109.39}, "sites": [["Na", "2a", 0, 0, 0], ["Li", "2d", 0, 0.5, 0.5], ["Li", "4g", 0, 0.3322, 0], ["Li", "4h", 0, 0.1708, 0.5], ["F", "4i", 0.2636, 0, 0.7333], ["F", "8j", 0.2368, 0.3231, 0.7451]], "relaxed_in": "r²SCAN", "starting_structure": "a calculated one from the Alexandria database"}, "values": {"refractive_index_at_long_wavelengths": 1.37, "electronic_permittivity": 1.88, "refractive_index_at_589_nm": 1.38, "birefringence_at_long_wavelengths": 0.001, "birefringence_at_589_nm": 0.001, "abbe_number": 130, "onset_of_direct_absorption_at_1_per_μm_eV": 10.75, "onset_above_band_gap_eV": 0.0, "onset_of_direct_absorption_at_10_per_μm_eV": 10.98, "direct_absorption_at_589_nm_per_μm": 0, "efficiency_of_an_ideal_solar_cell_0.5_μm_thick_by_direct_absorption_percent": 0.0}, "ground_state": {"method": "r²SCAN", "program": "dft", "energy_above_hull_meV_per_atom": 31, "magnetic_order": "none"}, "notes_on_the_results": {"notes": ["Every transition is moved up by 1.35 eV, which makes the least direct gap 10.75 eV, as in HSE06. That is also its band gap.", "The transition across r²SCAN's least direct gap, at Γ, is allowed: its Kane energy 2|p|²/m is 7.94 eV, as a mean over polarisations. That is summed over the 3 transitions within about 0.03 eV of the lowest.", "The polarisations' onsets lie close together: their spread, from where one reaches 1 per μm to where all do, is 0.02 eV.", "Up to 18 eV, the mean ε₂, smoothed by 0.1 eV, has a peak of 2.2 at 13.6 eV."]}, "run_times": {"this_property": ["HSE06 single point with band energies (12 atoms, 60 k-points, bands at 5 k-points): 15 s on 16 vCPUs (Intel Xeon).", "r²SCAN single point with independent-particle optics (12 atoms, 180 k-points, 67 bands, k·p interpolation between the k-points): 57 s on 4 vCPUs (Intel Xeon).", "r²SCAN single point with independent-particle optics (12 atoms, 180 k-points, 1 k-point for the optics, 25 empty bands): 8 s on 4 vCPUs (Intel Xeon).", "Together these used 8.3 vCPU-minutes."]}}